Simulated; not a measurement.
{"formula": "Ag5Cl2F3", "space_group": "C2/m", "property": "refractive index and optical absorption", "method": {"name": "r²SCAN by independent particles, moved to HSE06's gap, without excitons, local fields, phonons or spin–orbit coupling", "program": "dft", "known_error": "In our tests on 54 crystals with direct gaps over 1.2 eV, it missed the refractive index measured below the gap by 3% on average, while Abbe numbers were about a quarter too high, and absorption near the edge was often only half the measured."}, "notes": ["The onsets share the error of HSE06's gap. In our tests on 80 compounds of Cu or Ag, HSE06 missed the measured gap by 0.35 eV on average, and was usually too narrow.", "The remaining notes are on the crystal's structure and ground state.", "r²SCAN puts Cu's and Ag's filled d levels too high, so such a compound's gap is typically 1 to 2 eV too narrow, and can close."], "caution": "Some of these results are doubtful; see the notes after them.", "values": {"refractive_index_at_long_wavelengths": 2.02, "electronic_permittivity": 4.07, "refractive_index_at_589_nm": 2.11, "refractive_index_at_589_nm_by_polarisation": {"at 16° from c": 2.06, "at 50° from a": 2.12, "along b": 2.14}, "birefringence_at_long_wavelengths": 0.048, "birefringence_at_589_nm": 0.079, "abbe_number": null, "onset_of_direct_absorption_at_1_per_μm_eV": 2.71, "onset_above_band_gap_eV": 1.0, "onset_of_direct_absorption_at_10_per_μm_eV": 3.91, "direct_absorption_at_589_nm_per_μm": 0.18, "efficiency_of_an_ideal_solar_cell_0.5_μm_thick_by_direct_absorption_percent": 9.0}, "structure": {"cell": {"a": 12.6, "b": 3.88, "c": 8.461, "beta": 123.68}, "sites": [["Ag", "2a", 0, 0, 0], ["Ag", "4i", 0.0952, 0, 0.442], ["Ag", "4i", 0.2923, 0, 0.1931], ["Cl", "4i", 0.338, 0, 0.7378], ["F", "2d", 0, 0.5, 0.5], ["F", "4i", 0.1144, 0, 0.8479]], "relaxed_in": "r²SCAN", "starting_structure": "a calculated one from the Alexandria database"}, "ground_state": {"method": "r²SCAN", "program": "dft", "energy_above_hull_meV_per_atom": 4, "magnetic_order": "none"}, "notes_on_the_results": {"notes": ["Every transition is moved up by 1.09 eV, which makes the least direct gap 1.91 eV, as in HSE06. The band gap in HSE06 is 1.71 eV, and without phonons nothing is absorbed between the two.", "The transition across r²SCAN's least direct gap, at Γ, is forbidden or nearly so: its Kane energy 2|p|²/m is under 0.01 eV. The first transition at that point whose mean Kane energy is 1 eV or more lies 2.74 eV higher.", "Direct absorption that is under 1 per μm, but can still matter in a thick piece, begins at the least direct gap of 1.91 eV.", "Some polarisation reaches 1 per μm at 2.39 eV, and at 2.84 eV all of them do, a spread of 0.44 eV. The first polarisation lies along b and the last at 13° from c, 90° apart.", "Up to 9 eV, the mean ε₂, smoothed by 0.1 eV, has a peak of 3.3 at 6.1 eV.", "Light of 589 nm lies above the direct gap, so the index there is the real part of a complex one, which we haven't tested and which can change fast with the wavelength. The mean index rises by 0.0619 from 656 to 486 nm, for an Abbe number of 17.9, which doesn't count, since the crystal absorbs at or near those wavelengths.", "Sunlight (AM1.5G) offers 22.1 mA/cm² above the band gap of 1.71 eV, of which a film 500 nm thick on a mirror, with no reflection at its front, absorbs 7.0 by direct transitions. With only the radiative loss of a perfect absorber with that gap, a film's efficiency would be 9.0%. That is as uncertain as the absorption near the edge.", "The shift exceeds the gap that it corrects, so the strength of the absorption near the edge is uncertain.", "Spin–orbit coupling, which is left out, narrows the band gap by 0.05 eV, and may move the onsets by as much."]}, "run_times": {"this_property": ["HSE06 single point with band energies (10 atoms, 108 k-points, bands at 5 k-points): 42 s on 16 vCPUs (Intel Xeon).", "r²SCAN single point with independent-particle optics (10 atoms, 200 k-points, 100-point k-mesh for the optics, 101 bands, k·p interpolation between the k-points): 69 s on 4 vCPUs (Intel Xeon).", "r²SCAN single point with independent-particle optics (10 atoms, 200 k-points, 1 k-point for the optics, 15 empty bands): 30 s on 4 vCPUs (Intel Xeon).", "Together these used 18 vCPU-minutes."]}}